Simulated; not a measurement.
{"material": "amorphous SiO₂/largely crystalline HfO₂ with an oxide layer of Ge, at 10.9×10¹⁴ cations/cm²", "family": "thinner and thicker dipole layers between amorphous silica and largely crystalline hafnia", "design": {"dopant": "Ge", "codopant": null, "share": 50, "cations": 12}, "added_cations_1e14_per_cm2": {"Ge": 10.88}, "method": "Learned potentials made this structure. NEP89 quenched the two films, and PET-MAD relaxed them, and then, with every mass set to 25 u, melted the middle of the stack at 5000 K, held it at 3200 K for 4.5 ps, cooled it to 1400 K in 9 ps and then to 100 K, and relaxed it. r²SCAN at 500 eV (PAW, Γ point, dipole correction) then relaxed it for up to 12 steps, towards 0.12 eV/Å. Atoms tagged 0 stayed where the potentials put them, and those tagged 2 moved as one body. The undoped stacks' and crystalline oxides' values were calculated beforehand in the DFT code, with the same PAW files. A threshold shift is the vacuum step of a blank, which is the same stack with a layer of HfO₂, less this stack's. The blank's layer has as many cations as this one. What HSE06 adds to the blank is taken from a blank with eight. No cell was tested for whether bonds still join the silica to the hafnia.", "check_against_measurements": "At this dose the method failed its check. With La, Al and Y, mean shifts from the blank were 0.37 V off, where predicting no shift gives 0.29, though the three came out in the measured order. From the stack with no layer, which wasn't the check's zero, they were 0.20 V off. The measured values were interpolated or scaled from other doses, and the other elements and quantities are unchecked at this one. No measured shift was compared for Ge.", "limits": "There is no silicon channel, gate metal or fixed charge, and the layer was put at the interface by hand. The potentials have no explicit long-range electrostatics. PET-MAD's energies favour large dipoles more than r²SCAN's do, so it probably exaggerates differences between layers. The slab's free faces can set its gap. The melt's height is fixed by an assumed volume for each oxide, which the added thickness mostly repeats.", "note": "This is one small glass. Its step scatters from glass to glass by 0.6 to 1.2 V, depending on the layer, so only the mean of many is a prediction. A state's shares are as the DFT code divides it among the atoms, and another division would give other shares.", "zero_of_the_shifts": "The blank only adds HfO₂ to HfO₂, which should shift nothing, yet its vacuum step lies 0.41 ± 0.05 V from that of the stack with no layer, for an unknown cause. So the zero of these shifts is unsure by about that much, and those from the blank were mostly more negative than the measured ones. This layer's mean shift is negative from the blank and positive from the stack with no layer, so the calculation doesn't show which way it moves a threshold.", "threshold_shift_of_all_cells_V": {"mean": -0.323, "standard_error": 0.074, "cells": 127, "mean_from_the_stack_with_no_layer": 0.088}, "r2SCAN": {"vacuum_step_hafnia_less_silica_eV": -0.903, "slab_gap_eV": 3.626, "highest_filled_state_shares": {"O": 0.95, "Si": 0.0, "Hf": 0.05, "Ge": 0.0}, "lowest_empty_state_shares": {"O": 0.61, "Si": 0.06, "Hf": 0.04, "Ge": 0.29}, "threshold_shift_V": -1.013, "largest_force_left_eV_per_angstrom": 0.081, "dopants": {"Ge": {"effective_coordination_number": 4.12, "oxygen_bond_angstrom": 1.767, "share_of_its_oxygens_on_Si": 0.24, "share_of_its_oxygens_on_Hf": 0.67}}, "Si_O_Si_bridges": 42, "oxygens_on_one_Si": 12, "O_O_bonds": 0}, "structure_from_the_learned_potentials": {"cell_angstrom": [10.5, 10.5, 30.0], "elements": "O Si Si Si O O O Si O O O Si Si O Si O Si Si Si O Si O O Si O O O Si Si O O O O O Si O O Si O O Si O O O O Si O O Si O O O O Si O Si O O O Si Si O O Si O O O O O O O O O O O O O O O Hf O O O Hf O O O Hf O O Hf O Hf O O O O Hf O O O Hf O O Hf O O Hf Hf Hf O O O Hf O Hf O O O O O Hf Hf Hf Hf O O O Hf Hf O O Hf O O O Hf Hf Hf O Hf O O O Ge O Ge O O Ge O Ge Ge O O O O Ge O O O O Ge O O Ge O O Ge O Ge Ge O O O O O O O Ge", "tags": "001111000001101110010001101001100011101001111100110101001111100011011110122121111112121212212111211222211221211221212212121221111222122211212221111111111111111111111111111111111111", "positions_angstrom": [[3.377, 3.662, 5.693], [4.443, 4.417, 6.676], [6.766, 6.091, 8.896], [8.855, 10.394, 12.243], [7.141, 3.28, 11.639], [1.747, 8.672, 11.886], [4.053, 10.207, 8.141], [3.452, 9.07, 7.138], [10.32, 10.194, 5.506], [0.429, 7.787, 6.789], [9.6, 4.135, 7.004], [2.162, 9.471, 13.235], [4.878, 9.821, 9.518], [0.727, 4.237, 5.049], [4.898, 0.217, 12.337], [8.74, 1.422, 21.235], [0.366, 8.135, 11.201], [1.226, 7.245, 8.138], [0.24, 4.218, 8.123], [2.761, 9.428, 16.896], [5.361, 7.169, 6.621], [0.87, 9.965, 7.961], [9.397, 2.346, 5.015], [10.22, 5.791, 13.284], [0.811, 1.284, 9.796], [4.699, 8.564, 6.234], [7.078, 1.934, 9.386], [9.644, 3.925, 5.417], [10.428, 0.563, 8.636], [9.838, 9.374, 11.45], [8.994, 0.03, 9.133], [4.219, 6.012, 6.554], [7.773, 5.666, 7.648], [6.551, 6.678, 5.629], [1.055, 2.76, 10.45], [4.863, 3.176, 10.523], [10.403, 3.653, 9.629], [0.819, 9.331, 6.461], [4.67, 0.383, 10.728], [2.749, 7.837, 7.976], [1.814, 3.294, 5.895], [6.505, 6.715, 10.414], [5.774, 9.44, 12.733], [6.445, 5.289, 15.828], [4.474, 6.783, 12.276], [4.884, 6.95, 10.722], [6.019, 4.172, 6.284], [0.948, 5.666, 8.234], [7.529, 0.398, 9.688], [6.437, 9.898, 9.063], [9.992, 1.498, 7.383], [10.271, 6.868, 12.064], [1.41, 1.772, 5.485], [3.824, 4.156, 9.755], [2.364, 9.515, 6.01], [7.235, 5.285, 6.139], [4.438, 8.393, 10.16], [2.376, 3.611, 10.117], [0.635, 7.769, 9.632], [6.45, 3.198, 10.169], [6.312, 2.997, 13.029], [4.112, 3.984, 8.201], [5.928, 7.349, 8.149], [10.37, 1.303, 5.801], [6.607, 4.524, 9.301], [1.228, 2.585, 12.068], [1.483, 3.366, 7.493], [9.178, 6.058, 14.492], [7.577, 0.154, 11.279], [5.481, 1.619, 12.944], [4.028, 5.744, 10.024], [8.346, 4.826, 5.022], [1.682, 1.537, 21.375], [3.415, 5.386, 23.167], [10.414, 0.134, 23.164], [1.843, 7.802, 19.142], [6.914, 7.913, 22.977], [6.397, 1.859, 19.014], [10.166, 8.327, 16.993], [2.979, 8.221, 20.863], [1.912, 6.386, 16.623], [4.976, 4.063, 20.845], [8.017, 4.052, 20.188], [10.415, 3.912, 24.553], [1.358, 9.304, 21.322], [8.663, 2.618, 24.924], [2.109, 3.788, 19.417], [1.664, 1.248, 23.447], [10.394, 6.074, 19.369], [5.164, 7.87, 24.932], [3.415, 3.91, 24.55], [3.622, 1.737, 19.266], [5.166, 1.247, 23.447], [7.951, 7.818, 18.958], [4.922, 7.686, 17.124], [9.035, 9.307, 21.35], [3.413, 2.659, 22.963], [6.78, 8.889, 14.32], [5.088, 1.53, 21.284], [1.668, 5.058, 24.984], [3.414, 0.132, 23.161], [8.664, 6.504, 23.464], [1.664, 2.618, 24.918], [7.896, 10.204, 17.247], [1.715, 5.882, 18.525], [8.665, 10.314, 24.981], [10.415, 5.388, 23.171], [8.404, 5.696, 19.207], [10.414, 9.167, 24.559], [0.965, 9.693, 17.675], [8.754, 5.533, 17.258], [5.164, 2.616, 24.919], [10.407, 2.663, 22.966], [7.104, 2.497, 20.809], [5.165, 5.057, 24.982], [10.485, 7.75, 20.739], [10.406, 7.914, 22.978], [8.662, 7.871, 24.939], [5.195, 0.017, 17.91], [6.913, 2.661, 22.964], [2.643, 1.67, 16.863], [8.664, 1.251, 23.449], [7.351, 8.498, 20.933], [5.167, 6.499, 23.46], [6.916, 3.91, 24.552], [6.247, 5.58, 18.717], [5.147, 6.967, 21.142], [6.428, 10.032, 20.285], [6.734, 1.303, 17.105], [3.415, 9.166, 24.556], [6.916, 5.386, 23.169], [1.666, 10.313, 24.978], [0.042, 0.341, 20.761], [5.163, 10.313, 24.978], [1.662, 7.871, 24.931], [8.666, 5.059, 24.985], [4.92, 5.748, 17.018], [3.286, 2.774, 20.893], [6.915, 9.165, 24.558], [1.654, 6.629, 21.381], [1.665, 6.5, 23.461], [6.915, 0.133, 23.164], [3.412, 7.911, 22.976], [8.606, 6.708, 21.194], [3.713, 2.66, 15.909], [9.749, 4.364, 12.624], [5.009, 0.477, 19.674], [10.462, 2.552, 14.591], [3.996, 6.188, 14.908], [2.26, 6.685, 14.949], [1.1, 0.152, 13.68], [5.077, 5.588, 20.048], [9.175, 2.867, 13.298], [3.732, 5.892, 18.944], [3.878, 9.692, 20.085], [0.546, 3.232, 17.399], [0.115, 0.499, 16.425], [5.229, 5.976, 13.624], [5.37, 2.165, 15.909], [2.873, 2.612, 14.325], [2.269, 8.351, 14.412], [6.642, 6.948, 13.85], [10.071, 2.12, 16.452], [3.448, 10.415, 13.003], [1.237, 5.719, 13.915], [1.9, 2.354, 18.316], [8.389, 2.377, 16.681], [5.488, 9.833, 15.494], [1.456, 1.867, 13.654], [9.446, 1.424, 12.372], [4.466, 9.326, 16.845], [8.525, 8.626, 17.46], [7.685, 7.826, 16.063], [5.356, 4.253, 13.378], [3.678, 4.198, 16.731], [0.938, 0.986, 18.942], [8.404, 9.812, 13.672], [10.278, 9.38, 19.338], [7.605, 2.908, 14.05], [8.013, 6.079, 15.794]]}, "structure_after_r2SCAN": {"cell_angstrom": [10.5, 10.5, 30.0], "elements": "O Si Si Si O O O Si O O O Si Si O Si O Si Si Si O Si O O Si O O O Si Si O O O O O Si O O Si O O Si O O O O Si O O Si O O O O Si O Si O O O Si Si O O Si O O O O O O O O O O O O O O O Hf O O O Hf O O O Hf O O Hf O Hf O O O O Hf O O O Hf O O Hf O O Hf Hf Hf O O O Hf O Hf O O O O O Hf Hf Hf Hf O O O Hf Hf O O Hf O O O Hf Hf Hf O Hf O O O Ge O Ge O O Ge O Ge Ge O O O O Ge O O O O Ge O O Ge O O Ge O Ge Ge O O O O O O O Ge", "tags": "001111000001101110010001101001100011101001111100110101001111100011011110122121111112121212212111211222211221211221212212121221111222122211212221111111111111111111111111111111111111", "positions_angstrom": [[3.377, 3.662, 5.693], [4.443, 4.417, 6.676], [6.762, 6.091, 8.887], [8.91, 10.456, 12.198], [7.167, 3.302, 11.604], [1.804, 8.747, 11.838], [4.053, 10.207, 8.141], [3.452, 9.07, 7.138], [10.32, 10.194, 5.506], [0.429, 7.787, 6.789], [9.6, 4.135, 7.004], [2.222, 9.514, 13.206], [4.883, 9.827, 9.513], [0.727, 4.237, 5.049], [4.961, 0.222, 12.305], [8.891, 1.618, 21.1], [0.42, 8.188, 11.186], [1.226, 7.245, 8.138], [0.24, 4.218, 8.123], [2.881, 9.536, 16.781], [5.361, 7.169, 6.621], [0.87, 9.965, 7.961], [9.397, 2.346, 5.015], [10.313, 5.821, 13.248], [0.819, 1.29, 9.786], [4.699, 8.564, 6.234], [7.055, 1.943, 9.352], [9.644, 3.925, 5.417], [10.428, 0.563, 8.636], [9.883, 9.419, 11.414], [8.989, 0.027, 9.101], [4.219, 6.012, 6.554], [7.773, 5.666, 7.648], [6.551, 6.678, 5.629], [1.069, 2.772, 10.428], [4.862, 3.197, 10.526], [10.397, 3.649, 9.622], [0.819, 9.331, 6.461], [4.676, 0.407, 10.704], [2.749, 7.837, 7.976], [1.814, 3.294, 5.895], [6.526, 6.721, 10.402], [5.846, 9.426, 12.619], [6.534, 5.382, 15.796], [4.518, 6.765, 12.262], [4.906, 6.959, 10.71], [6.019, 4.172, 6.284], [0.948, 5.666, 8.234], [7.531, 0.416, 9.66], [6.442, 9.896, 9.063], [9.992, 1.498, 7.383], [10.351, 6.928, 12.063], [1.41, 1.772, 5.485], [3.828, 4.178, 9.75], [2.364, 9.515, 6.01], [7.235, 5.285, 6.139], [4.451, 8.4, 10.153], [2.37, 3.647, 10.086], [0.647, 7.784, 9.623], [6.444, 3.204, 10.155], [6.384, 3.0, 13.017], [4.112, 3.984, 8.201], [5.928, 7.349, 8.149], [10.37, 1.303, 5.801], [6.593, 4.529, 9.287], [1.275, 2.609, 12.036], [1.483, 3.366, 7.493], [9.273, 6.079, 14.451], [7.621, 0.21, 11.25], [5.567, 1.615, 12.902], [4.036, 5.765, 10.008], [8.346, 4.826, 5.022], [1.833, 1.737, 21.249], [3.566, 5.6, 23.044], [10.564, 0.349, 23.041], [1.954, 7.987, 19.032], [7.064, 8.127, 22.854], [6.531, 2.058, 18.861], [10.278, 8.455, 16.905], [3.119, 8.425, 20.738], [2.06, 6.438, 16.583], [5.112, 4.26, 20.772], [8.118, 4.236, 20.124], [10.565, 4.126, 24.43], [1.509, 9.5, 21.206], [8.813, 2.832, 24.801], [2.243, 3.952, 19.308], [1.815, 1.463, 23.324], [10.51, 6.247, 19.306], [5.314, 8.085, 24.81], [3.566, 4.125, 24.427], [3.775, 1.948, 19.123], [5.316, 1.462, 23.324], [8.061, 7.998, 18.846], [5.044, 7.814, 17.077], [9.175, 9.508, 21.248], [3.563, 2.874, 22.84], [6.855, 8.907, 14.219], [5.21, 1.716, 21.147], [1.819, 5.273, 24.861], [3.565, 0.347, 23.038], [8.815, 6.718, 23.341], [1.814, 2.832, 24.795], [7.984, 10.33, 17.057], [1.821, 6.017, 18.503], [8.815, 10.529, 24.858], [10.566, 5.602, 23.048], [8.52, 5.871, 19.142], [10.564, 9.382, 24.436], [1.095, 9.808, 17.588], [8.878, 5.633, 17.208], [5.315, 2.831, 24.796], [10.557, 2.878, 22.843], [7.236, 2.649, 20.692], [5.315, 5.272, 24.86], [10.621, 7.949, 20.634], [10.556, 8.129, 22.855], [8.812, 8.086, 24.816], [5.328, 0.181, 17.76], [7.064, 2.876, 22.841], [2.786, 1.758, 16.737], [8.814, 1.465, 23.326], [7.492, 8.718, 20.82], [5.317, 6.714, 23.338], [7.066, 4.124, 24.429], [6.372, 5.745, 18.638], [5.307, 7.173, 21.037], [6.574, 10.254, 20.156], [6.89, 1.476, 16.98], [3.565, 9.381, 24.433], [7.067, 5.601, 23.046], [1.816, 10.528, 24.855], [0.192, 0.532, 20.646], [5.314, 10.527, 24.856], [1.812, 8.086, 24.808], [8.817, 5.274, 24.862], [5.0, 5.872, 16.969], [3.431, 2.964, 20.781], [7.065, 9.38, 24.436], [1.811, 6.818, 21.247], [1.815, 6.715, 23.338], [7.066, 0.347, 23.041], [3.563, 8.125, 22.853], [8.728, 6.917, 21.084], [3.862, 2.738, 15.786], [9.82, 4.416, 12.56], [5.146, 0.668, 19.52], [10.568, 2.63, 14.521], [4.091, 6.265, 14.868], [2.344, 6.719, 14.895], [1.178, 0.21, 13.642], [5.217, 5.778, 19.972], [9.271, 2.914, 13.241], [3.848, 6.063, 18.895], [4.019, 9.879, 19.929], [0.732, 3.357, 17.292], [0.213, 0.612, 16.347], [5.323, 5.985, 13.596], [5.518, 2.239, 15.721], [2.99, 2.684, 14.215], [2.288, 8.376, 14.362], [6.739, 6.96, 13.759], [10.224, 2.247, 16.394], [3.533, 10.424, 13.01], [1.33, 5.722, 13.879], [2.097, 2.485, 18.204], [8.549, 2.542, 16.615], [5.535, 9.85, 15.326], [1.554, 1.919, 13.618], [9.508, 1.48, 12.298], [4.584, 9.445, 16.747], [8.625, 8.76, 17.321], [7.798, 7.898, 15.955], [5.428, 4.256, 13.387], [3.857, 4.246, 16.664], [1.118, 1.121, 18.828], [8.46, 9.898, 13.632], [10.394, 9.553, 19.238], [7.704, 2.913, 14.0], [8.114, 6.139, 15.75]]}, "run_times": ["melt and quench of 2 cells with the learned potential PET-MAD, 64 runs (180 atoms): 3,212 to 9,440 s each on 4 vCPUs (AMD EPYC, Intel Xeon).", "r²SCAN relaxation, 128 runs (180 atoms): 86 to 940 s each on 16 vCPUs (AMD EPYC, Intel Xeon).", "HSE06 single point, 4 runs (180 atoms): 495 to 1,134 s each on 16 vCPUs (AMD EPYC)."]}